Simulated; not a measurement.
{"formula": "Ba2CuAsP", "space_group": "Pmmn", "property": "Bader charges", "method": {"name": "r²SCAN+rVV10, with Bader's analysis of the density", "program": "our DFT code", "known_error": "In our tests on over 100 crystals, our DFT code's and VASP's mean charges of an element differed by 0.01 e in the median, and by about 0.3 e at most, in perchlorates, where our DFT code's match a calculation with all the electrons."}, "notes": ["A Bader charge is not an oxidation state: in a salt it's usually smaller, and in an alloy it also counts how the atoms share the space.", "Our own script averages the atoms' charges, and gives any maximum of the density on a bond between two like atoms of a non-metal or metalloid to those atoms.", "Electrons between the atoms, as in an electride, count as an atom's unless the density has a maximum there."], "structure": {"origin_choice": 2, "cell": {"a": 4.081, "b": 8.784, "c": 7.951}, "sites": [["Ba", "4e", 0.25, 0.0256, 0.2453], ["Cu", "2a", 0.25, 0.25, 0.601], ["As", "2a", 0.25, 0.25, 0.8975], ["P", "2b", 0.25, 0.75, 0.5362]], "relaxed_in": "r²SCAN+rVV10", "starting_structure": "a calculated one from the Alexandria database"}, "values": {"mean_charges_e": {"Ba": 1.31, "Cu": 0.0, "As": -1.3, "P": -1.33}, "mean_basin_volumes_Å3": {"Ba": 28.1, "Cu": 16.9, "As": 38.7, "P": 30.9}}, "ground_state": {"method": "r²SCAN+rVV10", "program": "our DFT code", "energy_above_hull_meV_per_atom": 61, "magnetic_order": "none"}, "run_times": {"this_property": ["Our DFT code, r²SCAN+rVV10 single point with Bader charges (10 atoms, 288 k-points): 14 s on 16 vCPUs (AMD EPYC)."]}}